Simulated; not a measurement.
{"material": "amorphous Ge₄₉Sb₇Se₂₂Te₂₂", "family": "selector and phase-change alloys", "design": {"base": "Ge", "second": "Te", "second_percent": 22, "third": "Se", "third_percent": 22, "fourth": "Sb", "fourth_percent": 7}, "nominal_atomic_percent": {"Ge": 49.0, "Sb": 7.0, "Se": 22.0, "Te": 22.0}, "method": "One cell of this glass, which learned potentials quenched from the melt and DFT then relaxed. One cell's values scatter about the glass's. The melts were cooled under a load, which was chosen to bring six trial glasses near their measured densities. So fast a quench leaves more disorder than a real glass has, and the composition may really crystallise or unmix. VASP then calculated the cells in r²SCAN+rVV10 at one k-point, without spin. A cell counts as relaxed if no force is over 0.15 eV/Å. A learned potential proposes how the ions follow a strain or a field, and directions in which it slides are pinned. That can leave one cell's modulus a fifth too high. The moduli are Voigt's averages, an upper bound. Neighbours are counted within 0.4 Å of the sum of their covalent radii but not across four-membered rings, and their means are over the atoms. The mean bond length averages each kind of bond's median. The formation energy is from the elements' crystals and molecules, whose runs had their own cutoff and k-meshes, with no correction. The electrons' responses are plain r²SCAN's. The spectrum is of independent electrons on a finer mesh, with the empty bands raised by HSE06's shift. Tauc's line is fitted where α is 100,000 to 400,000 per cm. The index is at 1550 nm, from that spectrum alone. The index leaves out the defects' absorption, below the Tauc gap or under 0.25 eV in r²SCAN. A nearly gapless cell's index can be a fifth from the others'.", "check_against_measurements": {"summary": "Against measurements on chalcogenide films and glasses, this method's mean error, and its root-mean-square error in a change, were: density 3% low and 4% (32 cases, and 1 with no value); Young's modulus 14% low and 20% (32 cases); index 7% high and 11% (18 cases); dielectric constant κ 4% high and 24% (8 cases, and 2 with no value); Tauc gap 22% low and 29% (27 cases). Over amorphous materials of all sorts, they were 1% high and 2% for 50 bond lengths, and 1% high and 13% for 53 coordination numbers. Between like materials the Tauc gap did no better than predicting no change. There were too few cases to judge dielectric constant κ. No formation energy or thermal conductivity was compared.", "properties": {"density": {"bar": "met", "least_change_taken_as_resolved": "10%"}, "Young's modulus": {"bar": "missed, with an error in a change of 20%, against a bar of 13% and 44% for predicting no change", "least_change_taken_as_resolved": "22%"}, "refractive index": {"bar": "missed, with an error in a change of 11%, against a bar of 3.5% and 22% for predicting no change", "least_change_taken_as_resolved": "13%"}, "mean bond length": {"bar": "missed, with an error in a change of 2.7% among films, against a bar of 2% and 22% for predicting no change", "least_change_taken_as_resolved": "4%"}, "mean coordination number": {"bar": "missed, with an error in a change of 13% (15% among films), against a bar of 10% and 69% for predicting no change", "least_change_taken_as_resolved": "17%"}}, "failed": {"Tauc gap, between like materials": "an error in a change of 29%, against a bar of 9% and 24% for predicting no change"}}, "atoms_in_the_cell": {"Ge": 49, "Sb": 8, "Se": 22, "Te": 22}, "density_g_per_cm3": 5.213, "youngs_modulus_gpa": 32.593, "mean_coordination": 3.089, "mean_bond_length_angstrom": 2.593, "formation_energy_ev_per_atom": 0.0, "bulk_modulus_gpa": 25.59, "shear_modulus_gpa": 12.655, "failures": [], "structure_from_the_learned_potential": {"cubic_cell_side_angstrom": 14.248, "positions_angstrom": {"Ge": [[6.09, 5.094, 13.586], [11.999, 8.14, 10.36], [8.258, 12.278, 8.235], [4.655, 1.366, 5.0], [1.78, 9.967, 12.24], [3.299, 13.079, 12.577], [12.253, 13.278, 7.643], [11.615, 9.4, 6.151], [13.097, 6.864, 8.2], [8.18, 1.152, 10.592], [4.378, 2.34, 1.337], [8.175, 8.517, 9.034], [4.691, 11.674, 8.414], [10.108, 8.674, 12.061], [14.073, 0.91, 12.972], [4.751, 4.361, 2.718], [1.184, 7.654, 11.406], [11.654, 7.696, 1.144], [3.243, 9.74, 1.553], [5.02, 3.826, 5.145], [3.226, 4.838, 6.576], [2.45, 0.174, 5.804], [13.06, 5.546, 1.022], [3.258, 12.108, 2.13], [3.511, 6.111, 8.843], [5.768, 0.282, 10.836], [7.979, 4.392, 8.159], [11.474, 11.557, 4.75], [8.778, 10.126, 3.86], [13.353, 2.557, 3.478], [2.056, 6.291, 4.961], [2.246, 5.709, 12.568], [6.249, 8.578, 7.502], [11.628, 3.708, 14.123], [1.092, 10.546, 4.787], [10.161, 7.147, 5.883], [11.675, 0.555, 9.632], [1.128, 0.474, 9.652], [0.208, 10.573, 14.162], [13.892, 6.51, 5.614], [3.092, 13.745, 8.171], [11.997, 10.162, 0.544], [14.016, 14.082, 5.973], [1.243, 4.949, 0.547], [5.678, 0.793, 2.804], [5.62, 12.803, 1.809], [12.956, 10.813, 7.861], [0.716, 2.951, 8.919], [11.291, 3.034, 10.524]], "Sb": [[4.803, 1.534, 8.624], [8.983, 0.231, 0.347], [1.733, 2.28, 0.831], [7.625, 4.424, 5.513], [4.864, 8.202, 2.94], [8.071, 5.55, 11.831], [2.801, 6.088, 2.398], [7.395, 7.3, 5.384]], "Se": [[9.113, 2.309, 8.598], [2.192, 11.77, 10.746], [6.314, 12.198, 10.149], [1.66, 2.992, 6.699], [13.459, 13.678, 10.83], [1.467, 2.266, 3.392], [1.175, 7.374, 8.955], [13.308, 8.606, 4.577], [3.139, 12.327, 4.533], [12.621, 1.765, 5.531], [10.004, 6.974, 13.774], [9.767, 13.563, 10.52], [1.009, 11.001, 7.239], [13.286, 3.227, 12.281], [13.589, 12.597, 4.089], [9.69, 10.308, 8.847], [4.366, 6.687, 13.028], [13.267, 7.292, 12.285], [2.127, 1.088, 11.797], [13.091, 10.277, 10.201], [1.017, 8.925, 1.459], [10.447, 10.808, 13.103]], "Te": [[6.422, 0.416, 6.637], [4.154, 10.117, 13.387], [1.274, 12.964, 0.599], [5.296, 2.667, 13.2], [6.762, 10.38, 2.073], [9.135, 2.524, 12.672], [8.186, 1.475, 2.726], [10.488, 11.654, 2.304], [12.131, 1.532, 1.435], [9.709, 6.321, 8.823], [12.555, 5.051, 3.633], [9.748, 7.71, 3.087], [6.433, 10.965, 6.419], [7.472, 8.501, 11.587], [2.656, 4.079, 10.399], [10.138, 13.353, 6.06], [12.669, 4.208, 8.387], [6.139, 4.575, 9.971], [6.911, 5.466, 1.768], [3.337, 8.553, 5.36], [6.657, 13.176, 13.702], [4.268, 9.16, 9.153]]}}, "structure_relaxed_by_dft": {"cubic_cell_side_angstrom": 14.247, "positions_angstrom": {"Ge": [[5.995, 5.039, 13.499], [11.903, 8.251, 10.376], [8.374, 12.336, 8.291], [4.678, 1.368, 4.965], [1.705, 10.079, 12.231], [3.448, 13.401, 12.37], [12.585, 13.328, 7.989], [11.618, 9.44, 6.232], [13.067, 7.039, 8.108], [8.027, 1.231, 10.648], [4.365, 2.316, 1.356], [8.162, 8.539, 9.022], [4.803, 11.683, 8.22], [10.075, 8.705, 12.15], [14.228, 0.878, 12.868], [4.769, 4.379, 2.678], [1.143, 7.775, 11.346], [11.672, 7.651, 1.032], [3.193, 9.852, 1.415], [4.969, 3.846, 5.129], [3.15, 4.86, 6.539], [2.566, 0.108, 5.738], [13.039, 5.462, 1.102], [3.229, 12.212, 2.054], [3.406, 6.164, 8.796], [5.66, 0.128, 10.796], [7.986, 4.361, 8.108], [11.49, 11.667, 4.941], [8.754, 9.919, 3.926], [13.503, 2.631, 3.683], [2.077, 6.297, 4.812], [2.169, 5.796, 12.5], [6.332, 8.617, 7.377], [11.66, 3.555, 0.036], [1.112, 10.569, 4.698], [10.194, 7.16, 5.861], [11.721, 0.435, 10.076], [1.059, 13.398, 9.488], [0.039, 10.839, 14.01], [13.963, 6.628, 5.591], [3.18, 13.631, 8.042], [11.906, 10.235, 0.78], [14.162, 14.103, 6.059], [1.192, 4.858, 0.454], [5.717, 0.785, 2.775], [5.624, 12.798, 1.769], [13.057, 10.838, 7.893], [0.481, 2.815, 8.949], [11.337, 3.036, 10.627]], "Sb": [[4.725, 1.442, 8.641], [9.097, 0.242, 0.348], [1.698, 2.167, 0.995], [7.593, 4.332, 5.468], [4.841, 8.215, 2.648], [7.941, 5.568, 11.717], [2.784, 6.09, 2.229], [7.417, 7.24, 5.33]], "Se": [[9.068, 2.279, 8.648], [2.552, 11.712, 10.623], [6.3, 12.097, 10.082], [1.709, 2.948, 6.825], [12.697, 13.542, 11.943], [1.637, 2.554, 3.549], [1.128, 7.514, 8.886], [13.29, 8.716, 4.548], [3.231, 12.338, 4.508], [12.698, 1.744, 5.673], [10.079, 6.789, 13.628], [9.547, 13.577, 10.525], [1.102, 10.899, 7.188], [13.267, 3.191, 12.33], [13.619, 12.614, 4.177], [9.733, 10.293, 8.843], [4.304, 6.714, 13.158], [13.235, 7.328, 12.236], [1.894, 0.85, 11.189], [13.131, 10.358, 10.243], [0.957, 9.102, 1.249], [10.184, 10.721, 13.421]], "Te": [[6.555, 0.642, 6.612], [4.164, 10.212, 13.259], [1.249, 13.16, 0.557], [5.142, 2.606, 13.16], [6.8, 10.414, 2.082], [9.171, 2.562, 12.697], [8.25, 1.448, 2.742], [10.323, 11.74, 2.594], [12.448, 1.47, 1.609], [9.686, 6.329, 8.801], [12.558, 5.059, 3.745], [9.801, 7.558, 3.024], [6.564, 11.024, 6.295], [7.433, 8.509, 11.587], [2.514, 4.139, 10.357], [10.371, 13.498, 6.426], [12.624, 4.412, 8.395], [6.051, 4.584, 9.814], [6.983, 5.34, 1.637], [3.489, 8.52, 5.179], [6.768, 13.207, 13.715], [4.253, 9.166, 8.892]]}}, "run_times": ["melt and quench on a learned NEP in LAMMPS, and an anneal on PET-MAD-S 1.6, 6 runs (99 to 101 atoms): 691 to 1,623 s each on 4 vCPUs (AMD EPYC, Intel Xeon).", "r²SCAN+rVV10 relaxation in VASP, 6 runs (99 to 101 atoms): 307 to 1,176 s each on 16 vCPUs (AMD EPYC, Intel Xeon).", "r²SCAN response to a field in VASP, 3 runs (99 to 101 atoms): 3,319 to 5,320 s each on 16 vCPUs (AMD EPYC).", "r²SCAN+rVV10 force constants in VASP, 3 runs (99 to 101 atoms): 581 to 752 s each on 16 vCPUs (AMD EPYC).", "r²SCAN+rVV10 elastic constants in VASP, 6 runs (99 to 101 atoms): 579 to 1,369 s each on 16 vCPUs (AMD EPYC, Intel Xeon).", "HSE06 levels in VASP, 4 runs (99 to 101 atoms): 213 to 296 s each on 16 vCPUs (AMD EPYC, Intel Xeon).", "r²SCAN optical spectrum in VASP, 4 runs (99 to 101 atoms): 375 to 764 s each on 16 vCPUs (AMD EPYC, Intel Xeon).", "r²SCAN response to a field in VASP, with no result: 96 s on 16 vCPUs (AMD EPYC)."]}